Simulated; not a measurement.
{"formula": "Sc6Co2As", "space_group": "Immm", "property": "magnetic ground state among collinear orders", "method": {"name": "r²SCAN", "program": "dft", "known_error": "On metals of V to Ni other than oxides and halides in our tests, it told rightly whether a magnet has a net moment or is an antiferromagnet in 82 of 96, made strong magnets' net moments 14% too large on average, and gave moments to 13 of 22 that have no magnetic order. Its competing phases and elements may have used any of our builds. Put on one zero, their energies agreed within 0.13 meV per atom in nine of ten, but about one magnetic run in fifty ended in another state."}, "notes": ["The moments are spins alone, and a site's is that within a sphere whose radius is about 0.4 of its atom's shortest bond.", "A label such as Sc1 counts that element's sites, in the structure's order.", "r²SCAN puts the magnetic metals Cr, Fe and Co too low in energy beside many of their compounds, so one that has been made can seem unstable, most of all where that element is among its competing phases.", "Plain r²SCAN's moments in the antiferromagnetic metals that we tested were about right where the measured ones are large, but 1 to 2 μB too high where those are about 2 μB or less. Plain r²SCAN also gives moments, small or large, to many metals that have no magnetic order."], "caution": "Some of these results are doubtful; see the notes after them.", "values": {"magnetic_order": "antiferromagnetic", "kind_of_order_is_decided_in_this_method": false, "net_moment_μB_per_formula_unit": 0.0, "site_moments_μB": {"Sc1": [0.06, -0.06], "Sc3": [0.04, -0.04, 0.0], "Co1": [0.5, -0.5], "Co2": [0.32, -0.32]}, "list_of_orders": [{"order": "the ground state's order (spins opposed in all of the Co1–Co2 pairs at 3.73 Å, all of the Co1–Co1 pairs at 5.96 Å and half of the Co2–Co2 pairs at 6.62 Å)", "energy_meV_per_magnetic_atom": -1.8}, {"order": "spins opposed in half of the Co2–Co2 pairs at 6.62 Å (0.4 μB on only half of the Co)", "energy_meV_per_magnetic_atom": -0.6}, {"order": "spins opposed in all of the Co2–Co2 pairs at 6.62 Å (0.3 μB on only half of the Co)", "energy_meV_per_magnetic_atom": -0.3}, {"order": "parallel spins (0.2 μB on only half of the Co)", "energy_meV_per_magnetic_atom": 0}]}, "structure": {"cell": {"a": 8.735, "b": 8.732, "c": 9.11}, "sites": [["Sc", "8l", 0, 0.2979, 0.237], ["Sc", "8m", 0.1872, 0, 0.1739], ["Sc", "8n", 0.2775, 0.3181, 0], ["Co", "4g", 0, 0.1606, 0], ["Co", "4i", 0, 0, 0.3813], ["As", "2b", 0, 0.5, 0.5], ["As", "2d", 0.5, 0, 0.5]], "relaxed_in": "r²SCAN", "starting_structure": "a calculated one from the Alexandria database"}, "ground_state": {"method": "r²SCAN", "program": "dft", "energy_above_hull_meV_per_atom": 82}, "notes_on_the_results": {"notes": ["By their coarse meshes of k-points, the list's energies can be several meV off.", "The magnetic order is undecided, since the lowest states are too close to rank with confidence. The values are for one of them. Spins are parallel out to 2.80 Å, and opposed in all of the Co1–Co2 pairs at 3.75 Å and in half at 5.39 Å. The spins form alternating (110) layers, 1.0 to 4.2 Å apart. DFT often gives a metal weak moments that the real one lacks, so this one's may not be real.", "This is the lowest state found from nine collinear starts. The list's distances and energies, per Co, are from rougher runs with fewer k-points, on the structure relaxed from parallel spins. With the two compared states relaxed and with the full k-points, this state lies 2.2 meV per Co below parallel spins. The list leaves out further states, from 0.0 up."]}}